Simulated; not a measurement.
{"formula": "BaZn(TeO3)Cl2", "space_group": "Pnma", "property": "effective masses", "method": {"name": "r²SCAN without spin–orbit coupling or phonons, as the bare bands' conductivity masses, averaged over each edge's carriers at 300 K", "program": "The DFT code and BoltzTraP2 26.3.1"}, "notes": ["A carrier's mass is the harmonic mean over directions.", "The distance to the next band is the least at one k-point, among the states within 0.1 eV of the edge.", "A density-of-states mass gives the effective density of states at 300 K, and can lie under the conductivity mass where a band isn't parabolic.", "Spin–orbit coupling on its heavy atoms can change the masses markedly.", "Coordinates of k are in the reciprocal axes of the conventional cell.", "The remaining notes are on the crystal's structure and ground state.", "The gap in r²SCAN is typically 20 to 30% too narrow, by our tests."], "caution": "Some of these results are doubtful; see the notes after them.", "values": {"electron_mass_mₑ": 3.4, "electron_masses_by_direction_mₑ": {"along c": 2.6, "along b": 3.4, "along a": 5.1}, "electron_density_of_states_mass_mₑ": 5.9, "effective_density_of_conduction_states_at_300_K_per_cm3": 3.6e+20, "conduction_bottom_at": "near k = (0.23, 0.3, 0)", "distance_to_the_next_conduction_band_eV": 0.0, "hole_mass_mₑ": 9.5, "hole_masses_by_direction_mₑ": {"along c": 7.8, "along b": 9.3, "along a": 12}, "hole_density_of_states_mass_mₑ": 5.5, "effective_density_of_valence_states_at_300_K_per_cm3": 3.2e+20, "valence_top_at": "Γ", "distance_to_the_next_valence_band_eV": 0.0}, "structure": {"cell": {"a": 12.404, "b": 5.639, "c": 19.31}, "sites": [["Ba", "4c", 0.0559, 0.25, 0.2098], ["Ba", "4c", 0.167, 0.25, 0.6703], ["Zn", "4c", 0.0111, 0.25, 0.4062], ["Zn", "4c", 0.4299, 0.25, 0.5734], ["Te", "4c", 0.2253, 0.25, 0.0476], ["Te", "4c", 0.3604, 0.25, 0.8396], ["Cl", "4c", 0.0609, 0.25, 0.8437], ["Cl", "4c", 0.1214, 0.25, 0.4972], ["Cl", "4c", 0.3027, 0.25, 0.2611], ["Cl", "4c", 0.44, 0.25, 0.4582], ["O", "4c", 0.3403, 0.25, 0.7457], ["O", "4c", 0.3568, 0.25, 0.0931], ["O", "8d", 0.0352, 0.5063, 0.3389], ["O", "8d", 0.1691, 0.0068, 0.1034]], "relaxed_in": "r²SCAN", "starting_structure": "a calculated one from the Materials Project"}, "ground_state": {"method": "r²SCAN", "program": "dft", "energy_above_hull_meV_per_atom": 0, "magnetic_order": "none"}, "notes_on_the_results": {"notes": ["A check of the slopes at some points suggests that the interpolation makes the electrons about 9% too heavy."], "on_the_method": {"known_error": "We have no test on bands as narrow as its electrons' and holes', whose masses depend strongly on the functional, and whose real carriers often hop as small polarons."}}, "run_times": {"this_property": ["r²SCAN single point with band energies, 7 runs (64 atoms, 8 k-points): from 9 s (bands at 1 k-point) to 5.5 min (bands at 320 k-points) on 16 vCPUs, summing to 21 min.", "BoltzTraP2, band interpolation and Boltzmann transport (64 atoms, 28 bands, 539 irreducible k-points): 20 s on 4 vCPUs (AMD EPYC).", "Together these used 5.6 vCPU-hours."]}}